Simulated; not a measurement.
{"series": "Core levels of the products of the adsorption of AlHMe2 on Si(100)", "what_changes": "how the surface is ended", "about": "These values are gathered from the members' own records, and the series may have further members that aren't given here. A pair of members is compared in the methods that have both. The methods disagree on it if two put it in opposite orders, each by more than any stated margin, and it's otherwise too close to tell if one is within that margin. Signs are counted likewise. A percentage is null where the mean size is within the margin. Agreement between methods doesn't show that they're right.", "quantities": [{"quantity": "Al 2p3/2 binding energy from the clean face's vacuum level, in eV", "methods_and_checks": ["Plane-wave PAW DFT in VASP 6.6.1, as the difference of total energies with and without a core hole, corrected on a surface for the hole's periodic images. Each functional takes the same structure, which r²SCAN+rVV10 in our DFT code relaxed, mostly from a learned potential's proposal. Each element's binding energies are tied to one measured line, so the functionals' agreement on their size shows little, and it's their changes between members that test them. The runs have a frozen core, and on our test molecules r²SCAN's 2p shifts of Al, Si, P and S were on average 6 to 7% larger than all-electron PySCF's, by up to 0.6 eV, and some metals' were off by as large a share or more. A small shift whose initial- and final-state parts nearly cancel can be off by a larger one. A member with unlike atoms of an element gives the sort that its note names. Unless the quantity names an element, that atom can be of another element from one member to the next, as the one that binds comes first. Outside metals each face has its own zero, its vacuum level, so a change of binding energy between faces includes that of their potentials, and spectra wouldn't show it as it stands. Members can differ in their site and coverage, and their own records have the known errors."], "members": [{"member": "bare Si(100), with buckled dimers (p(2×2))", "note": "2p3/2 of Al in CH4Al, bonded to H and C, and to 3 Si of the surface; its sort is unchecked against measurements", "r²SCAN": 78.52, "HSE06": 78.55, "PBEsol": 78.4}, {"member": "Si(100)-(2×1), with one Cl on each dimer atom", "note": "2p3/2 of Al in CH4Al, bonded to H and C, and to 2 Cl of the surface; its sort is unchecked against measurements", "r²SCAN": 78.86, "HSE06": 78.85, "PBEsol": 78.7}, {"member": "Si(100)-(2×1), with one H on each dimer atom", "note": "2p3/2 of Al in C2H7Al, bonded to H and 2 C, and to Si of the surface; its sort is unchecked against measurements", "r²SCAN": 77.59, "HSE06": 77.56, "PBEsol": 77.54}], "agreement": {"margin": 0.1, "all methods": {"on_each_member's_sign": {"agree": 3, "disagree": 0}, "on_each_pair's_order": {"agree": 3, "disagree": 0}}, "HSE06 against r²SCAN": {"on_each_member's_sign": {"agree": 3, "disagree": 0}, "on_each_pair's_order": {"agree": 3, "disagree": 0}, "mean_difference": -0.00333, "mean_absolute_difference_as_percent_of_the_mean_size": 0.0, "mean_absolute_difference_in_changes_between_members_as_percent_of_their_mean_size": 4.7}, "PBEsol against r²SCAN": {"on_each_member's_sign": {"agree": 3, "disagree": 0}, "on_each_pair's_order": {"agree": 3, "disagree": 0}, "mean_difference": -0.11, "mean_absolute_difference_as_percent_of_the_mean_size": 0.1, "mean_absolute_difference_in_changes_between_members_as_percent_of_their_mean_size": 8.7}}}, {"quantity": "shift from free AlHMe2's Al bonded to H and 2 C, in eV", "methods_and_checks": ["Plane-wave PAW DFT in VASP 6.6.1, as the difference of total energies with and without a core hole, corrected on a surface for the hole's periodic images. Each functional takes the same structure, which r²SCAN+rVV10 in our DFT code relaxed, mostly from a learned potential's proposal. Each element's binding energies are tied to one measured line, so the functionals' agreement on their size shows little, and it's their changes between members that test them. The runs have a frozen core, and on our test molecules r²SCAN's 2p shifts of Al, Si, P and S were on average 6 to 7% larger than all-electron PySCF's, by up to 0.6 eV, and some metals' were off by as large a share or more. A small shift whose initial- and final-state parts nearly cancel can be off by a larger one. A member with unlike atoms of an element gives the sort that its note names. Unless the quantity names an element, that atom can be of another element from one member to the next, as the one that binds comes first. Outside metals each face has its own zero, its vacuum level, so a change of binding energy between faces includes that of their potentials, and spectra wouldn't show it as it stands. Members can differ in their site and coverage, and their own records have the known errors."], "members": [{"member": "bare Si(100), with buckled dimers (p(2×2))", "note": "2p3/2 of Al in CH4Al, bonded to H and C, and to 3 Si of the surface; counted from free AlHMe2's Al bonded to H and 2 C; its sort is unchecked against measurements", "r²SCAN": -1.28, "HSE06": -1.21, "PBEsol": -1.38}, {"member": "Si(100)-(2×1), with one Cl on each dimer atom", "note": "2p3/2 of Al in CH4Al, bonded to H and C, and to 2 Cl of the surface; counted from free AlHMe2's Al bonded to H and 2 C; its sort is unchecked against measurements", "r²SCAN": -0.94, "HSE06": -0.91, "PBEsol": -1.08}, {"member": "Si(100)-(2×1), with one H on each dimer atom", "note": "2p3/2 of Al in C2H7Al, bonded to H and 2 C, and to Si of the surface; counted from free AlHMe2's Al bonded to H and 2 C; its sort is unchecked against measurements", "r²SCAN": -2.22, "HSE06": -2.2, "PBEsol": -2.24}], "agreement": {"margin": 0.1, "all methods": {"on_each_member's_sign": {"agree": 3, "disagree": 0}, "on_each_pair's_order": {"agree": 3, "disagree": 0}}, "HSE06 against r²SCAN": {"on_each_member's_sign": {"agree": 3, "disagree": 0}, "on_each_pair's_order": {"agree": 3, "disagree": 0}, "mean_difference": 0.04, "mean_absolute_difference_as_percent_of_the_mean_size": 2.7, "mean_absolute_difference_in_changes_between_members_as_percent_of_their_mean_size": 3.9}, "PBEsol against r²SCAN": {"on_each_member's_sign": {"agree": 3, "disagree": 0}, "on_each_pair's_order": {"agree": 3, "disagree": 0}, "mean_difference": -0.0867, "mean_absolute_difference_as_percent_of_the_mean_size": 5.9, "mean_absolute_difference_in_changes_between_members_as_percent_of_their_mean_size": 9.4}}}, {"quantity": "C 1s binding energy from the clean face's vacuum level, in eV", "methods_and_checks": ["Plane-wave PAW DFT in VASP 6.6.1, as the difference of total energies with and without a core hole, corrected on a surface for the hole's periodic images. Each functional takes the same structure, which r²SCAN+rVV10 in our DFT code relaxed, mostly from a learned potential's proposal. Each element's binding energies are tied to one measured line, so the functionals' agreement on their size shows little, and it's their changes between members that test them. The runs have a frozen core, and on our test molecules r²SCAN's 2p shifts of Al, Si, P and S were on average 6 to 7% larger than all-electron PySCF's, by up to 0.6 eV, and some metals' were off by as large a share or more. A small shift whose initial- and final-state parts nearly cancel can be off by a larger one. A member with unlike atoms of an element gives the sort that its note names. Unless the quantity names an element, that atom can be of another element from one member to the next, as the one that binds comes first. Outside metals each face has its own zero, its vacuum level, so a change of binding energy between faces includes that of their potentials, and spectra wouldn't show it as it stands. Members can differ in their site and coverage, and their own records have the known errors."], "members": [{"member": "bare Si(100), with buckled dimers (p(2×2))", "note": "1s of C in CH3, bonded to 3 H, and to Si of the surface; its sort is unchecked against measurements", "r²SCAN": 288.88, "HSE06": 288.87, "PBEsol": 288.86}, {"member": "Si(100)-(2×1), with one Cl on each dimer atom", "note": "1s of C in CH3, bonded to 3 H, and to Si of the surface; its sort is unchecked against measurements", "r²SCAN": 289.02, "HSE06": 289.07, "PBEsol": 289.0}, {"member": "Si(100)-(2×1), with one H on each dimer atom", "note": "1s of C in C2H7Al, bonded to 3 H and Al; its sort is unchecked against measurements", "r²SCAN": 288.01, "HSE06": 288.03, "PBEsol": 288.09}], "agreement": {"margin": 0.1, "all methods": {"on_each_member's_sign": {"agree": 3, "disagree": 0}, "on_each_pair's_order": {"agree": 3, "disagree": 0}}, "HSE06 against r²SCAN": {"on_each_member's_sign": {"agree": 3, "disagree": 0}, "on_each_pair's_order": {"agree": 3, "disagree": 0}, "mean_difference": 0.02, "mean_absolute_difference_as_percent_of_the_mean_size": 0.0, "mean_absolute_difference_in_changes_between_members_as_percent_of_their_mean_size": 5.9}, "PBEsol against r²SCAN": {"on_each_member's_sign": {"agree": 3, "disagree": 0}, "on_each_pair's_order": {"agree": 3, "disagree": 0}, "mean_difference": 0.0133, "mean_absolute_difference_as_percent_of_the_mean_size": 0.0, "mean_absolute_difference_in_changes_between_members_as_percent_of_their_mean_size": 9.9}}}, {"quantity": "shift from free AlHMe2's C bonded to 3 H and Al, in eV", "methods_and_checks": ["Plane-wave PAW DFT in VASP 6.6.1, as the difference of total energies with and without a core hole, corrected on a surface for the hole's periodic images. Each functional takes the same structure, which r²SCAN+rVV10 in our DFT code relaxed, mostly from a learned potential's proposal. Each element's binding energies are tied to one measured line, so the functionals' agreement on their size shows little, and it's their changes between members that test them. The runs have a frozen core, and on our test molecules r²SCAN's 2p shifts of Al, Si, P and S were on average 6 to 7% larger than all-electron PySCF's, by up to 0.6 eV, and some metals' were off by as large a share or more. A small shift whose initial- and final-state parts nearly cancel can be off by a larger one. A member with unlike atoms of an element gives the sort that its note names. Unless the quantity names an element, that atom can be of another element from one member to the next, as the one that binds comes first. Outside metals each face has its own zero, its vacuum level, so a change of binding energy between faces includes that of their potentials, and spectra wouldn't show it as it stands. Members can differ in their site and coverage, and their own records have the known errors."], "members": [{"member": "bare Si(100), with buckled dimers (p(2×2))", "note": "1s of C in CH3, bonded to 3 H, and to Si of the surface; counted from free AlHMe2's C bonded to 3 H and Al; its sort is unchecked against measurements", "r²SCAN": -0.78, "HSE06": -0.81, "PBEsol": -0.89}, {"member": "Si(100)-(2×1), with one Cl on each dimer atom", "note": "1s of C in CH3, bonded to 3 H, and to Si of the surface; counted from free AlHMe2's C bonded to 3 H and Al; its sort is unchecked against measurements", "r²SCAN": -0.64, "HSE06": -0.6, "PBEsol": -0.75}, {"member": "Si(100)-(2×1), with one H on each dimer atom", "note": "1s of C in C2H7Al, bonded to 3 H and Al; counted from free AlHMe2's C bonded to 3 H and Al; its sort is unchecked against measurements", "r²SCAN": -1.64, "HSE06": -1.65, "PBEsol": -1.66}], "agreement": {"margin": 0.1, "all methods": {"on_each_member's_sign": {"agree": 3, "disagree": 0}, "on_each_pair's_order": {"agree": 3, "disagree": 0}}, "HSE06 against r²SCAN": {"on_each_member's_sign": {"agree": 3, "disagree": 0}, "on_each_pair's_order": {"agree": 3, "disagree": 0}, "mean_difference": 0.0, "mean_absolute_difference_as_percent_of_the_mean_size": 2.6, "mean_absolute_difference_in_changes_between_members_as_percent_of_their_mean_size": 7.0}, "PBEsol against r²SCAN": {"on_each_member's_sign": {"agree": 3, "disagree": 0}, "on_each_pair's_order": {"agree": 3, "disagree": 0}, "mean_difference": -0.08, "mean_absolute_difference_as_percent_of_the_mean_size": 7.8, "mean_absolute_difference_in_changes_between_members_as_percent_of_their_mean_size": 9.0}}}, {"quantity": "shift from the substrate's own line, of a surface atom that the species has changed, in eV", "methods_and_checks": ["Plane-wave PAW DFT in VASP 6.6.1, as the difference of total energies with and without a core hole, corrected on a surface for the hole's periodic images. Each functional takes the same structure, which r²SCAN+rVV10 in our DFT code relaxed, mostly from a learned potential's proposal. Each element's binding energies are tied to one measured line, so the functionals' agreement on their size shows little, and it's their changes between members that test them. The runs have a frozen core, and on our test molecules r²SCAN's 2p shifts of Al, Si, P and S were on average 6 to 7% larger than all-electron PySCF's, by up to 0.6 eV, and some metals' were off by as large a share or more. A small shift whose initial- and final-state parts nearly cancel can be off by a larger one. A member with unlike atoms of an element gives the sort that its note names. Unless the quantity names an element, that atom can be of another element from one member to the next, as the one that binds comes first. Outside metals each face has its own zero, its vacuum level, so a change of binding energy between faces includes that of their potentials, and spectra wouldn't show it as it stands. Members can differ in their site and coverage, and their own records have the known errors."], "members": [{"member": "bare Si(100), with buckled dimers (p(2×2))", "note": "2p3/2 of surface Si bonded to 3 Si, and to C of the species; its sort is unchecked against measurements", "r²SCAN": -0.08, "HSE06": -0.1, "PBEsol": -0.09}, {"member": "Si(100)-(2×1), with one Cl on each dimer atom", "note": "2p3/2 of surface Si bonded to 3 Si, and to C of the species; its sort is unchecked against measurements", "r²SCAN": 0.29, "HSE06": 0.29, "PBEsol": 0.25}, {"member": "Si(100)-(2×1), with one H on each dimer atom", "note": "2p3/2 of surface Si bonded to H and 2 Si, and to Al of the species; its sort is unchecked against measurements", "r²SCAN": -0.23, "HSE06": -0.23, "PBEsol": -0.24}], "agreement": {"margin": 0.1, "all methods": {"on_each_member's_sign": {"agree": 2, "disagree": 0, "too_close_to_tell": 1}, "on_each_pair's_order": {"agree": 3, "disagree": 0}}, "HSE06 against r²SCAN": {"on_each_member's_sign": {"agree": 2, "disagree": 0, "too_close_to_tell": 1}, "on_each_pair's_order": {"agree": 3, "disagree": 0}, "mean_difference": -0.00667, "mean_absolute_difference_as_percent_of_the_mean_size": 3.3, "mean_absolute_difference_in_changes_between_members_as_percent_of_their_mean_size": 3.8}, "PBEsol against r²SCAN": {"on_each_member's_sign": {"agree": 2, "disagree": 0, "too_close_to_tell": 1}, "on_each_pair's_order": {"agree": 3, "disagree": 0}, "mean_difference": -0.02, "mean_absolute_difference_as_percent_of_the_mean_size": 10.0, "mean_absolute_difference_in_changes_between_members_as_percent_of_their_mean_size": 5.8}}}]}